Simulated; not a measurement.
{"compound": "Sc(C8H16B)(C5HMe4)2", "formula": "C26H42BSc", "g_per_mol": 410.4, "ligands_with_charges_guessed_from_their_bond_lengths": {"C8H16B": "[BH2-]1C2CCCC1CCC2, bound by 1 B and 2 H", "C5HMe4": "Cc1c(C)c(C)[cH-]c1C, bound by 5 C"}, "crystal": "The start is a measured structure (at 88 K, Demir et al., 2012, doi:10.1039/c2dt30861d; COD 7019882). Some of its sites were disordered, and only one of each was kept. As it's used here, it's in P-1 and is made of molecules, with 4 C26H42BSc in a primitive cell.", "method": "Plane-wave PAW DFT in VASP 6.6.1, at 520 eV, without spin–orbit coupling. rev-vdW-DF2 relaxed the crystal, with its cell and in its starting symmetry unless a mode at Γ proved clearly unstable, and the free molecule. r²SCAN-D4, r²SCAN+rVV10 and, in all but the dearest crystals, PBE0-D4 are single points on those structures. The compound is taken to stay this crystal and to evaporate whole: melting, other crystal forms, the loss of a ligand and decomposition weren't calculated, so a value doesn't show that it can be sublimed. Each molecule is in a cube that keeps it over 9 Å from its images, with a dipole correction. The crystal's k-mesh is 2×2×1 for its energies, in a primitive cell of 10.9×13.7×17.2 Å, and repeats over at least 10.5 Å for its relaxation. PBE0's exact exchange is cut off at 7 Å in both phases. No larger or smaller molecule was tried in the vapour. Its vibrations weren't calculated, so it has no vapour pressure, and the crystal's stability is untested.", "known_errors": ["In a check against measurements, rev-vdW-DF2 met our marks for enthalpies and temperatures, but missed our mark for changes between like compounds. They're mostly halides, carbonyls, cyclopentadienyls and β-diketonates, with no amide or alkoxide. Some vibrations, single points and gases' shapes were redone after its first scores.", "On 69 measured crystals the enthalpy's mean error was 13% in rev-vdW-DF2, 13% in r²SCAN-D4, 19% in r²SCAN+rVV10 and 11% in PBE0-D4, with biases of +8%, +3%, +17% and +3%. Part of that is the measurements', as two of one compound differ by 13% on average, in the 39 that have several. In rev-vdW-DF2 the change between 92 like pairs was off by 14 kJ/mol (81% of its mean size), with the right sign in 40 of the 53 changes of 10 kJ/mol or more.", "On 29, the kelvins at which a measured pressure is reached were off by 8%, 12%, 8% and 12%, in that order of methods, and the pressures by a mean 1.0, 1.6, 1.0 and 1.7 powers of ten. For the 16 metal-organics, hypothetical packings included, log10 of the calculated pressure over the measured one averaged +1.2, +1.9, +0.1 and +2.4, and 9 M(acac)3's entropies of sublimation were 12 to 20% too high, which r²SCAN+rVV10's high enthalpies offset.", "Hypothetical packings were off by 24% in 25 enthalpies and 15% in 6 temperatures, in rev-vdW-DF2. The worst temperature, ZrBr4's, was off by -44%.", "A second DFT program, our DFT code, repeated 44 early crystals' static energies on the same structures. It differed by a mean 1.5% in r²SCAN+rVV10, but was always lower in rev-vdW-DF2: by 4 to 7% for compounds with carbon, and by up to 18% for halides.", "In small crystals, 680 eV (six tested) or finer grids (five) moved the static energies by 0.6% at most. Another 3 Å on the least vacuum and the mesh's least repeat (eleven) moved them by up to 0.3%, or 2% in SbI3. A larger cell for the vibrations moved six crystals' entropies by up to 1.6%, and their lowest optical modes by up to 7%, but in 39 whose first cell had forces of over 0.04 eV/Å it moved the entropy by up to 6%, and in 17 of those a low mode by 10 to 58%. ", "For a random 30 early molecules of over 35 atoms, a longer search of the gas's shapes, from another seed, gained at most 0.6 kJ/mol (0.3% of the static energy). "], "spin": {"net_unpaired_electrons": "0", "about": "No other spin of the crystal's own molecule was calculated."}, "sublimation": [{"change": "Sc(C8H16B)(C5HMe4)2, crystal → Sc(C8H16B)(C5HMe4)2, gas", "static_energy_kJ_per_mol": {"rev-vdW-DF2": 147.6, "r²SCAN-D4": 126.9, "r²SCAN+rVV10": 150.1, "PBE0-D4": 120.4, "range": "29.7 kJ/mol, 22% of their mean size"}, "enthalpy_at_298_K_kJ_per_mol_guessed_as_2RT_less": {"rev-vdW-DF2": 142.6, "r²SCAN-D4": 121.9, "r²SCAN+rVV10": 145.1, "PBE0-D4": 115.5, "range": "29.6 kJ/mol, 23% of their mean size"}}], "parts_of_the_first_static_energy_kJ_per_mol": {"parting_the_rigid_molecules_in_rev-vdW-DF2": 153.9, "their_relaxing_in_the_gas_in_rev-vdW-DF2": -6.4, "the_D4_term_of_r²SCAN-D4": 91.0, "the_D4_term_of_PBE0-D4": 141.7}, "in_rev-vdW-DF2": {"mean_bonds_Å": {"measured": {"Sc–C": 2.473, "Sc–B": 2.59}, "relaxed_crystal": {"Sc–C": 2.471, "Sc–B": 2.577}, "gas": {"Sc–C": 2.478, "Sc–B": 2.565}}, "crystal": {"density_g_per_cm3": 1.164, "short_contacts_between_molecules_Å": {"C···H": 2.53, "H···H": 2.07, "C···C": 3.39}, "space_group": "P-1", "hall_symbol": "-P 1", "cell_Å_and_degrees": [10.926, 13.663, 17.19, 104.02, 98.661, 104.999], "fractional_sites": "Sc 0.7644 0.7041 0.9446; Sc 0.3033 0.7316 0.5249; C 0.9080 0.8304 0.8119; C 0.5469 0.4883 0.7932; C 0.0878 0.8421 0.0449; C 0.7160 0.5313 0.0601; C 0.6675 0.8957 0.8544; C 0.4409 0.6816 0.8471; C 0.0522 0.6434 0.8906; C 0.8233 0.4494 0.9003; C 0.4601 0.8380 0.1508; C 0.7144 0.0196 0.1715; C 0.4444 0.8451 0.0622; C 0.5594 0.7816 0.1719; C 0.6559 0.9950 0.0791; C 0.7721 0.9357 0.1938; C 0.5727 0.8786 0.0342; C 0.6905 0.8194 0.1478; C 0.7509 0.6424 0.7976; C 0.8991 0.7022 0.0697; C 0.7853 0.7549 0.8181; C 0.6230 0.6023 0.8086; C 0.9874 0.7354 0.0217; C 0.8214 0.5954 0.0294; C 0.6760 0.7850 0.8397; C 0.5759 0.6908 0.8344; C 0.9670 0.6477 0.9511; C 0.8640 0.5609 0.9557; C 0.5632 0.9441 0.6466; C 0.1702 0.6641 0.6820; C 0.1475 0.4698 0.4249; C 0.5673 0.7519 0.4302; C 0.3146 0.0040 0.5943; C 0.0660 0.8301 0.6202; C 0.3531 0.5151 0.5956; C 0.6117 0.6837 0.5964; C 0.0952 0.8687 0.2849; C 0.8621 0.7008 0.3113; C 0.1021 0.9181 0.3765; C 0.1438 0.7711 0.2669; C 0.9102 0.7782 0.3989; C 0.9498 0.6316 0.2888; C 0.0575 0.8381 0.4243; C 0.0977 0.6907 0.3143; C 0.3901 0.7890 0.6724; C 0.3441 0.6123 0.4093; C 0.4280 0.8800 0.6447; C 0.2527 0.7560 0.6612; C 0.2812 0.5483 0.4545; C 0.4698 0.6761 0.4575; C 0.3126 0.9057 0.6186; C 0.2043 0.8293 0.6290; C 0.3695 0.5721 0.5317; C 0.4867 0.6505 0.5332; B 0.6634 0.8059 0.0503; B 0.1381 0.7538 0.4116; H 0.8882 0.8678 0.7630; H 0.9796 0.7894 0.7969; H 0.9550 0.8961 0.8692; H 0.4576 0.4642 0.7443; H 0.5148 0.4724 0.8481; H 0.6041 0.4353 0.7737; H 0.1810 0.8416 0.0800; H 0.0566 0.9032 0.0842; H 0.1090 0.8671 0.9907; H 0.7532 0.4831 0.0951; H 0.6346 0.4758 0.0095; H 0.6763 0.5834 0.1017; H 0.7103 0.9325 0.8102; H 0.7197 0.9481 0.9165; H 0.5658 0.8965 0.8463; H 0.3716 0.6064 0.8056; H 0.4082 0.7473 0.8346; H 0.4330 0.6823 0.9103; H 0.1401 0.6252 0.9158; H 0.0869 0.7198 0.8778; H 0.0037 0.5815 0.8316; H 0.8899 0.4070 0.9206; H 0.8263 0.4456 0.8358; H 0.7243 0.4040 0.9010; H 0.4888 0.9181 0.1945; H 0.3646 0.7957 0.1598; H 0.7911 0.0975 0.1926; H 0.6405 0.0309 0.2069; H 0.3871 0.8994 0.0543; H 0.3846 0.7659 0.0200; H 0.5158 0.6958 0.1386; H 0.5758 0.7871 0.2384; H 0.7371 0.0142 0.0480; H 0.5991 0.0498 0.0710; H 0.7902 0.9498 0.2614; H 0.8692 0.9478 0.1787; H 0.5446 0.8732 0.9686; H 0.7473 0.7692 0.1661; H 0.8122 0.5946 0.7766; H 0.8915 0.7519 0.1274; H 0.7702 0.8392 0.0274; H 0.6168 0.7079 0.0069; H 0.5693 0.9660 0.5892; H 0.6339 0.9011 0.6561; H 0.5960 0.0195 0.6969; H 0.0981 0.6877 0.7149; H 0.2290 0.6329 0.7213; H 0.1141 0.5976 0.6270; H 0.1503 0.3883 0.3987; H 0.0895 0.4897 0.3764; H 0.0946 0.4673 0.4747; H 0.6329 0.7134 0.4009; H 0.6297 0.8207 0.4816; H 0.5180 0.7815 0.3843; H 0.3685 0.0748 0.6468; H 0.2165 0.0093 0.5751; H 0.3637 0.0095 0.5433; H 0.0340 0.8241 0.6772; H 0.0548 0.9040 0.6102; H 0.9977 0.7638 0.5692; H 0.4064 0.4560 0.5882; H 0.2504 0.4726 0.5906; H 0.3936 0.5693 0.6586; H 0.6487 0.6152 0.5924; H 0.6020 0.7100 0.6604; H 0.6869 0.7476 0.5860; H 0.1523 0.9294 0.2607; H 0.9943 0.8474 0.2498; H 0.8521 0.7454 0.2666; H 0.7622 0.6487 0.3043; H 0.0453 0.9751 0.3819; H 0.2041 0.9657 0.4074; H 0.2518 0.7986 0.2836; H 0.1157 0.7317 0.1997; H 0.8871 0.7327 0.4431; H 0.8536 0.8351 0.4057; H 0.9200 0.5904 0.2217; H 0.9315 0.5685 0.3197; H 0.0770 0.8854 0.4891; H 0.1452 0.6286 0.2976; H 0.4554 0.7505 0.6975; H 0.3025 0.6141 0.3482; H 0.1159 0.6914 0.4568; H 0.2618 0.8015 0.4360"}, "gas": {"Sc(C8H16B)(C5HMe4)2": {"search": "The learned potential OrbMol-v2 relaxed 32 shaken starts, with any groups turned, and no other isomer tried. DFT relaxed the shape that it has in the crystal's start, and the potential's lowest. They ended within 0.3 kJ/mol.", "ligand_atoms_at_bonding_distance": "Sc has 1 B and 10 C and 2 H", "dipole_D": 4.71, "structure_Å": "Sc -0.235 -0.665 -0.286; C -1.619 -3.053 1.871; C 2.460 -2.658 -1.291; C -3.738 -0.498 -0.183; C 0.085 1.100 -3.268; C 0.456 -1.176 3.234; C 3.061 -0.968 1.250; C -2.625 -3.020 -1.786; C -0.183 -2.045 -3.593; C 2.310 4.056 0.617; C -0.293 3.993 2.347; C 2.583 2.794 1.451; C 1.264 3.847 -0.491; C 0.423 2.743 2.889; C -0.902 3.811 0.945; C 1.326 2.003 1.876; C -0.004 3.069 -0.070; C 0.215 -3.039 -0.001; C -1.851 0.630 -1.572; C -0.344 -2.591 1.228; C 1.483 -2.425 -0.176; C -2.563 -0.514 -1.116; C -0.849 0.218 -2.491; C 0.607 -1.718 1.843; C 1.738 -1.619 0.978; C -2.019 -1.650 -1.781; C -0.944 -1.203 -2.613; B 0.439 1.655 0.574; H -2.245 -2.216 2.226; H -1.404 -3.678 2.756; H -2.221 -3.661 1.181; H 3.374 -3.147 -0.911; H 2.787 -1.722 -1.775; H 2.033 -3.308 -2.067; H -4.689 -0.485 -0.745; H -3.724 0.397 0.457; H -3.767 -1.384 0.471; H 1.106 0.688 -3.320; H 0.152 2.102 -2.823; H -0.264 1.216 -4.309; H 0.310 -2.003 3.950; H -0.411 -0.503 3.338; H 1.343 -0.614 3.554; H 3.854 -1.735 1.300; H 3.067 -0.421 2.201; H 3.349 -0.255 0.460; H -1.900 -3.803 -2.051; H -3.436 -3.070 -2.535; H -3.071 -3.283 -0.816; H -0.695 -2.063 -4.572; H -0.090 -3.089 -3.259; H 0.831 -1.657 -3.770; H 1.992 4.877 1.277; H 3.255 4.399 0.159; H -1.092 4.284 3.052; H 0.407 4.843 2.336; H 3.184 3.071 2.341; H 3.220 2.114 0.853; H 1.742 3.282 -1.316; H 0.986 4.832 -0.916; H -0.346 2.024 3.235; H 1.004 3.024 3.790; H -1.197 4.803 0.549; H -1.841 3.229 1.044; H 1.687 1.100 2.392; H -0.605 2.962 -0.990; H -0.247 -3.743 -0.690; H -2.041 1.651 -1.249; H -0.576 0.931 0.913; H 1.065 0.912 -0.276"}}}, "run_times": ["r²SCAN single point on a molecule, to choose its spin, in VASP (70 atoms): 71 s on 32 vCPUs (AMD EPYC).", "rev-vdW-DF2 relaxation of a crystal and its cell in VASP (280 atoms): 3,789 s on 32 vCPUs (AMD EPYC).", "single points on a crystal, up to r²SCAN+rVV10, in VASP (280 atoms): 1,549 s on 32 vCPUs (AMD EPYC).", "single points on a crystal, up to PBE0, in VASP (280 atoms): 10,845 s on 32 vCPUs (AMD EPYC).", "rev-vdW-DF2 single point on a molecule in its crystal's shape, in VASP, 2 runs (70 atoms): 122 to 130 s each on 32 vCPUs (AMD EPYC).", "a search of a molecule's shapes, with the learned potential OrbMol-v2 (70 atoms): 380 s on 8 vCPUs (Intel Xeon).", "rev-vdW-DF2 relaxation of a molecule in VASP, 2 runs (70 atoms): 682 to 2,386 s each on 32 vCPUs (AMD EPYC, Intel Xeon).", "single points on a molecule, up to r²SCAN+rVV10, in VASP (70 atoms): 527 s on 32 vCPUs (AMD EPYC).", "single points on a molecule, up to PBE0, in VASP (70 atoms): 291 s on 32 vCPUs (Intel Xeon)."]}